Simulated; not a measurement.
{"formula": "CaPt2Al4", "space_group": "Pnma", "property": "plasma frequency and Fermi velocity", "method": {"name": "r²SCAN", "program": "The DFT code and BoltzTraP2 26.3.1", "known_error": "In our tests on 28 metals, its plasma frequencies missed the measured ones by 13% in the median and were mostly too high, most of all in the magnets Fe and FeSn, at 1.7 and 2.6 times the measured."}, "notes": ["BoltzTraP2 interpolated the bands from 1380 irreducible k-points. The sums over the Fermi surface are at 300 K, without spin–orbit coupling. The plasma frequency is Drude's, unscreened. All electrons are taken to have one mean free path λ, which isn't calculated. Correlations that make electrons heavier are left out."], "values": {"plasma_frequency_eV": 4.21, "rms_fermi_velocity_1e5_m_per_s": 5.89, "resistivity_times_mean_free_path_1e-16_ohm_m2": 17.3, "lowest_plasma_frequency_eV": 2.14, "highest_plasma_frequency_eV": 6.12, "resistivity_times_mean_free_path_along_best_axis_1e-16_ohm_m2": 8.81, "resistivity_times_mean_free_path_along_worst_axis_1e-16_ohm_m2": 53.5}, "structure": {"cell": {"a": 17.064, "b": 4.293, "c": 6.682}, "sites": [["Ca", "4c", 0.1413, 0.25, 0.0233], ["Pt", "4c", 0.2154, 0.25, 0.5391], ["Pt", "4c", 0.4634, 0.25, 0.7487], ["Al", "4c", 0.0686, 0.25, 0.4832], ["Al", "4c", 0.3056, 0.25, 0.2375], ["Al", "4c", 0.3145, 0.25, 0.8349], ["Al", "4c", 0.4663, 0.25, 0.3529]], "relaxed_in": "r²SCAN", "starting_structure": "a calculated one from the Alexandria database"}, "ground_state": {"method": "r²SCAN", "program": "dft", "energy_above_hull_meV_per_atom": 55, "magnetic_order": "none"}, "notes_on_the_results": {"notes": ["The plasma frequency is 6.12 eV along b, 3.33 along c and 2.14 along a, with a root mean square of 4.21. On their own k-mesh, these sums have 0.34 states per eV and atom at the Fermi level.", "The resistivity times λ is 8.81 × 10⁻¹⁶ Ω m² along b, 24.3 along c and 53.5 along a, with a harmonic mean of 17.3."]}, "run_times": {"this_property": ["r²SCAN single point with band energies, 11 runs (28 atoms, 100 k-points): from 20 s (bands at 215 k-points) to 82 s (bands at 320 k-points) on 16 vCPUs, summing to 7.2 min.", "BoltzTraP2, band interpolation and Boltzmann transport, 5 runs (28 atoms, 16 bands): from 3 s (42 irreducible k-points) to 12 s (1,380 irreducible k-points) on 4 vCPUs (Intel Xeon), summing to 28 s.", "Together these used 1.9 vCPU-hours."]}}